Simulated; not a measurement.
{"formula": "C11H6ClMnO4S", "space_group": "P-1", "property": "electric field gradients and quadrupole couplings", "method": {"name": "r²SCAN+rVV10", "program": "dft", "known_error": "In our tests on 74 crystals, 83 quadrupole couplings of various elements lay typically 10% from the measured ones, and within 25% four times in five, though small ones can be far off."}, "notes": ["The gradients are for atoms at rest. Vzz is the tensor's principal value of largest size. A coupling is the size of eQVzz/h, for the isotope's tabulated quadrupole moment Q (Stone, IAEA, INDC(NDS)-0833, 2021). A site's number counts its element's sites in the structure's order.", "Our tests had no ²H. Where water or a CH₃, NH₃ or NH₄ group turns, a measured coupling is an average, and can be far smaller.", "The remaining notes are on the crystal's structure and ground state.", "In a crystal of molecules, the gap in r²SCAN+rVV10 was typically 35 to 45% narrower than by G₀W₀ in our tests."], "caution": "Some of these results are doubtful; see the notes after them.", "structure": {"cell": {"a": 6.853, "b": 9.144, "c": 10.106, "alpha": 99.23, "beta": 107.77, "gamma": 92.97}, "sites": [["Mn", "2i", 0.1831, 0.1653, 0.0597], ["H", "2i", 0.1263, 0.9289, 0.297], ["H", "2i", 0.1305, 0.0717, 0.7009], ["H", "2i", 0.1447, 0.5954, 0.4238], ["H", "2i", 0.2441, 0.8091, 0.6236], ["H", "2i", 0.3854, 0.0985, 0.4751], ["H", "2i", 0.4858, 0.3132, 0.6744], ["C", "2i", 0.0003, 0.9976, 0.2932], ["C", "2i", 0.0074, 0.7331, 0.0522], ["C", "2i", 0.0299, 0.6628, 0.447], ["C", "2i", 0.0633, 0.1293, 0.4115], ["C", "2i", 0.0842, 0.7829, 0.5585], ["C", "2i", 0.1759, 0.3704, 0.6357], ["C", "2i", 0.2478, 0.3206, 0.205], ["C", "2i", 0.2686, 0.1659, 0.4958], ["C", "2i", 0.3267, 0.2861, 0.6082], ["C", "2i", 0.3577, 0.0569, 0.17], ["C", "2i", 0.3789, 0.2304, 0.9925], ["O", "2i", 0.1202, 0.6674, 0.1216], ["O", "2i", 0.2962, 0.42, 0.2974], ["O", "2i", 0.4657, 0.9911, 0.2432], ["O", "2i", 0.5046, 0.2699, 0.9491], ["S", "2i", 0.0945, 0.9451, 0.8796], ["Cl", "2i", 0.2442, 0.5192, 0.777]], "relaxed_in": "r²SCAN+rVV10", "starting_structure": "a measured one from the Crystallography Open Database"}, "values": {"sites": {"Mn": {"Vzz_1e21_V_per_m2": -3.26, "asymmetry": 0.24, "isotope": "55Mn", "quadrupole_coupling_size_MHz": 26.0, "highest_NQR_line_MHz": 7.72}, "H1": {"Vzz_1e21_V_per_m2": 2.77, "asymmetry": 0.03, "isotope": "2H", "quadrupole_coupling_size_MHz": 0.191, "highest_NQR_line_MHz": 0.145}, "H2": {"Vzz_1e21_V_per_m2": 2.69, "asymmetry": 0.02, "isotope": "2H", "quadrupole_coupling_size_MHz": 0.186, "highest_NQR_line_MHz": 0.14}, "H3": {"Vzz_1e21_V_per_m2": 2.86, "asymmetry": 0.07, "isotope": "2H", "quadrupole_coupling_size_MHz": 0.197, "highest_NQR_line_MHz": 0.151}, "H4": {"Vzz_1e21_V_per_m2": 2.91, "asymmetry": 0.07, "isotope": "2H", "quadrupole_coupling_size_MHz": 0.201, "highest_NQR_line_MHz": 0.154}, "H5": {"Vzz_1e21_V_per_m2": 2.89, "asymmetry": 0.07, "isotope": "2H", "quadrupole_coupling_size_MHz": 0.2, "highest_NQR_line_MHz": 0.153}, "H6": {"Vzz_1e21_V_per_m2": 2.88, "asymmetry": 0.07, "isotope": "2H", "quadrupole_coupling_size_MHz": 0.199, "highest_NQR_line_MHz": 0.153}, "C1": {"Vzz_1e21_V_per_m2": 2.52, "asymmetry": 0.39}, "C2": {"Vzz_1e21_V_per_m2": -7.11, "asymmetry": 0.01}, "C3": {"Vzz_1e21_V_per_m2": 2.72, "asymmetry": 0.26}, "C4": {"Vzz_1e21_V_per_m2": 2.48, "asymmetry": 0.49}, "C5": {"Vzz_1e21_V_per_m2": 2.86, "asymmetry": 0.1}, "C6": {"Vzz_1e21_V_per_m2": -3.56, "asymmetry": 0.63}, "C7": {"Vzz_1e21_V_per_m2": -6.63, "asymmetry": 0.06}, "C8": {"Vzz_1e21_V_per_m2": 2.62, "asymmetry": 0.18}, "C9": {"Vzz_1e21_V_per_m2": 2.6, "asymmetry": 0.22}, "C10": {"Vzz_1e21_V_per_m2": -7.01, "asymmetry": 0.01}, "C11": {"Vzz_1e21_V_per_m2": -6.62, "asymmetry": 0.06}, "O1": {"Vzz_1e21_V_per_m2": -2.29, "asymmetry": 0.13, "isotope": "17O", "quadrupole_coupling_size_MHz": 1.42, "highest_NQR_line_MHz": 0.424}, "O2": {"Vzz_1e21_V_per_m2": -0.95, "asymmetry": 0.77, "isotope": "17O", "quadrupole_coupling_size_MHz": 0.588, "highest_NQR_line_MHz": 0.161}, "O3": {"Vzz_1e21_V_per_m2": -1.66, "asymmetry": 0.13, "isotope": "17O", "quadrupole_coupling_size_MHz": 1.03, "highest_NQR_line_MHz": 0.307}, "O4": {"Vzz_1e21_V_per_m2": -1.17, "asymmetry": 0.4, "isotope": "17O", "quadrupole_coupling_size_MHz": 0.725, "highest_NQR_line_MHz": 0.211}, "S": {"Vzz_1e21_V_per_m2": 15.4, "asymmetry": 0.86, "isotope": "33S", "quadrupole_coupling_size_MHz": 25.8, "highest_NQR_line_MHz": 14.4}, "Cl": {"Vzz_1e21_V_per_m2": 35.0, "asymmetry": 0.15, "Vzz_axis": "towards a neighbouring C", "isotope": "35Cl", "quadrupole_coupling_size_MHz": 69.2, "highest_NQR_line_MHz": 34.7}}}, "ground_state": {"method": "r²SCAN+rVV10", "program": "dft", "energy_above_hull_meV_per_atom": 314, "magnetic_order": "none"}, "notes_on_the_results": {"notes": ["By Löwdin's projections, Cl's p orbital along the axis of Vzz holds 1.27 electrons, and the two across it 1.94 each on average. These counts move charge from anions to cations, so they compare only between sites with like neighbours, and to about 0.03 electron. In our tests such counts followed large changes of a gradient, but not always those of about 10%.", "Where the asymmetry is near 1, Vzz's sign and axis say little."]}, "run_times": {"this_property": ["r²SCAN+rVV10 single point with electric field gradients (48 atoms, 80 k-points): 36 s on 16 vCPUs (Intel Xeon).", "r²SCAN+rVV10 single point (48 atoms, 80 k-points): 49 s on 16 vCPUs (AMD EPYC).", "Together these used 23 vCPU-minutes."]}}